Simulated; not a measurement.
{"formula": "Ag2Zn2F7", "space_group": "Fd-3m", "property": "magnetic ground state among collinear orders", "method": {"name": "r²SCAN", "program": "dft", "known_error": "On oxides and halides that come out as metals without a U in our tests, it told rightly whether a magnet has a net moment or is an antiferromagnet in 25 of 44, and gave moments to 32 of 38 that have no magnetic order. Its competing phases and elements may have used any of our builds. Put on one zero, their energies agreed within 0.13 meV per atom in nine of ten, but about one magnetic run in fifty ended in another state."}, "notes": ["The moments are spins alone, and a site's is that within a sphere whose radius is about 0.4 of its atom's shortest bond.", "A label such as F1 counts that element's sites, in the structure's order.", "Without a U, r²SCAN can turn an insulating oxide or halide with moments into a metal.", "r²SCAN can give a metal moments that are too large, or that the real one lacks, and can choose the wrong order."], "caution": "Some of these results are doubtful; see the notes after them.", "structure": {"origin_choice": 2, "cell": {"a": 10.372}, "sites": [["Ag", "16c", 0, 0, 0], ["Zn", "16d", 0.5, 0.5, 0.5], ["F", "8a", 0.125, 0.125, 0.125], ["F", "48f", 0.4193, 0.125, 0.125]], "relaxed_in": "r²SCAN", "starting_structure": "a calculated one from the Alexandria database"}, "values": {"magnetic_order": "ferromagnetic", "kind_of_order_is_decided_in_this_method": true, "net_moment_μB_per_formula_unit": 1.0, "magnetisation_T": 0.084, "site_moments_μB": {"Ag": 0.33, "F1": 0.2}, "spin_polarisation_at_fermi_level_percent": -100, "whole_band_gap_of_the_insulating_spin_eV": 3.1, "list_of_orders": [{"order": "parallel spins", "energy_meV_per_magnetic_atom": 0}, {"order": "spins opposed in 1/4 of the Ag–Ag pairs at 3.67 Å and half at 6.35 Å", "energy_meV_per_magnetic_atom": 13.9}, {"order": "spins opposed in 1/3 of the Ag–Ag pairs at 3.67 Å and 2/3 at 6.35 Å", "energy_meV_per_magnetic_atom": 21}, {"order": "spins opposed in 2/3 of the Ag–Ag pairs at 3.67 Å and 2/3 at 6.35 Å", "energy_meV_per_magnetic_atom": 33}]}, "ground_state": {"method": "r²SCAN", "program": "dft", "energy_above_hull_meV_per_atom": 11}, "notes_on_the_results": {"notes": ["By their coarse meshes of k-points, the list's energies can be several meV off.", "The polarisation is averaged over about 0.1 eV, and is negative since it favours the minority spin.", "This is the lowest state found from six collinear starts. The list's distances and energies, per Ag, are from rougher runs with fewer k-points, on the structure relaxed from parallel spins. With the two compared states relaxed and with the full k-points, the best other state lies 6.3 meV per Ag higher. The list leaves out further states, from +34 up.", "The best other state, which lay at +13.9 meV per Ag in the rougher runs, has relaxed into a structure that differs from the ground state's by a strain of up to 0.6% and shifts of up to 0.23 Å. A start with parallel spins that is relaxed from there reaches no clearly lower form.", "The Ag ions lie on a symmetry axis and, by a rough count from the net moment, may have their d level partly filled, and no run started from a Jahn–Teller distortion that alternates from ion to ion. So r²SCAN could have missed a gap that needs such a distortion, or an order of the orbitals or charges.", "The ground state's Fermi level lies about 0.2 eV below a gap of about 2.7 eV, with 2 holes between them for every 22 atoms. It is a half-metal, with its gap in the majority spin."]}}